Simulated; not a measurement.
{"formula": "Rb3Au3Sb2", "space_group": "R-3m", "property": "electronic permittivity and Born charges", "method": {"name": "HSE06 perturbation theory, with the ions held, on the structure from r²SCAN+rVV10", "program": "dft", "known_error": "In our tests of HSE06 on 19 crystals without moments, the electronic permittivity was typically 2% from the measured one, and at worst 35% too low."}, "notes": ["The indices and the reflectance, at normal incidence, hold well below the gap and above the vibrations, and the polarisability is by Clausius and Mossotti's relation. A single permittivity is a mean over directions, and the single index and the reflectance follow from the mean electronic permittivity. The principal indices are listed lowest first, and the birefringence is their spread.", "Tensors have x along a and y in the plane of a and b, and a Born tensor is that of the atom at its site's listed position, with a row for each direction of the field. An element's sites are numbered in the structure's order.", "The structure's stability wasn't tested in HSE06.", "The values leave out spin–orbit coupling.", "The remaining notes are on the crystal's structure and ground state.", "The gap in r²SCAN+rVV10 is typically 20 to 30% too narrow, by our tests."], "caution": "Some of these results are doubtful; see the notes after them.", "values": {"electronic_permittivity": 7.61, "refractive_index": 2.76, "principal_refractive_indices": [2.605, 2.832, 2.832], "birefringence": 0.227, "reflectance_below_the_gap": 0.219, "electronic_polarisability_Å3_per_formula_unit": 42.4, "electronic_permittivity_tensor": [[8.02, 0, 0], [0, 8.02, 0], [0, 0, 6.79]], "born_charges_e": [{"site": "Rb1", "mean": 1.4, "tensor": [[1.26, 0, 0], [0, 1.26, 0], [0, 0, 1.7]]}, {"site": "Rb2", "mean": 1.15, "tensor": [[1.17, 0, 0], [0, 1.17, 0], [0, 0, 1.1]]}, {"site": "Au", "mean": 0.12, "tensor": [[-0.73, 0, 0], [0, 0.75, 1.73], [0, 0.45, 0.34]]}, {"site": "Sb", "mean": -2.03, "tensor": [[-1.81, 0, 0], [0, -1.81, 0], [0, 0, -2.46]]}]}, "structure": {"cell": {"a": 6.406, "c": 21.78}, "sites": [["Rb", "3a", 0, 0, 0], ["Rb", "6c", 0, 0, 0.4198], ["Au", "9d", 0.5, 0, 0.5], ["Sb", "6c", 0, 0, 0.255]], "relaxed_in": "r²SCAN+rVV10", "starting_structure": "a measured one from the Crystallography Open Database"}, "ground_state": {"method": "r²SCAN+rVV10", "program": "dft", "energy_above_hull_meV_per_atom": 0, "magnetic_order": "none"}, "notes_on_the_results": {"notes": ["Where the gap without exact exchange is narrow or closed, as it is here, HSE06's electronic permittivity can be far off."]}, "run_times": {"this_property": ["HSE06 single point (8 atoms, 36 k-points): 18 s on 16 vCPUs (AMD EPYC).", "HSE06 DFPT permittivity and Born charges with their ground state (8 atoms, 36 k-points, 720-point k-mesh for the field's response in a reduced basis, 1,536-point k-mesh for the sum of the electric susceptibility, 2×2×2 k-mesh for the exact exchange in that response): 36 min on 32 vCPUs (Intel Xeon).", "Together these used 19 vCPU-hours."]}}